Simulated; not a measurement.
{"formula": "Ga2Se2S", "space_group": "Imm2", "property": "spin–orbit splittings at the band edges", "method": {"name": "r²SCAN with spin–orbit coupling", "program": "dft", "known_error": "In our tests on 11 semiconductors with no atom heavier than tellurium, r²SCAN's split-off energies were typically 5% under the measured ones (in Carrier and Wei, arXiv:cond-mat/0403409), while its gaps are usually too narrow, and its spin splittings have had only one test against measurement (Sakano et al., arXiv:1205.3005)."}, "notes": ["The bands, and so the gap, were made self-consistent with spin–orbit coupling, with no atom moved.", "Coordinates of k are in the reciprocal axes of the conventional cell.", "The remaining notes are on the crystal's structure and ground state.", "The gap in r²SCAN+rVV10 is typically 20 to 30% too narrow, by our tests."], "structure": {"cell": {"a": 3.814, "b": 11.338, "c": 5.476}, "sites": [["Ga", "4d", 0, 0.1564, 0], ["Se", "4d", 0, 0.3428, 0.2193], ["S", "2a", 0, 0, 0.2414]], "relaxed_in": "r²SCAN+rVV10", "starting_structure": "a calculated one, made by putting other elements into a structure from the Materials Project or the Crystallography Open Database and relaxing it with the learned potential PET-OMat"}, "values": {"r²SCAN_gap_without_the_coupling_eV": 1.84, "r²SCAN_gap_with_the_coupling_eV": 1.85, "valence_top_at": "zone-boundary point k = (0, 1, 0)", "conduction_bottom_at": "Γ", "valence_spin_splitting_meV": 0, "valence_spin_splitting_coefficient_α_eV_Å": "under 0.05", "conduction_spin_splitting_meV": 0, "conduction_spin_splitting_coefficient_α_eV_Å": 0.24}, "ground_state": {"method": "r²SCAN+rVV10", "program": "dft", "energy_above_hull_meV_per_atom": 7, "magnetic_order": "none"}, "notes_on_the_results": {"notes": ["Without the coupling, neither edge is a threefold level that lies clear of the other bands, so no split-off energy is given.", "Spins at the valence edge: the band's two branches lie within 1 meV of each other. Near the zone-boundary point k = (0, 1, 0) they have no splitting that is linear in k, or one with a coefficient under 0.05 eV Å. The fit gives about 0.032, which is too small to be resolved here.", "Spins at the conduction edge: the band's two branches lie within 1 meV of each other. Near Γ they part by 2αk, with a linear coefficient α of 0.24 eV Å along [1 0 0], 0.16 along [0 1 0], and next to nothing at right angles to both. The spins circle round the point at right angles to k, in Rashba's pattern. Their component along any one axis makes up at most 71% of their squared length, with each direction of k weighted by its splitting squared. Rashba's pattern makes up 96% of the spins' squared length, with the same weights."]}, "run_times": {"this_property": ["r²SCAN single point, 2 runs (5 atoms): 9 s (72 k-points) and 12 s (320 k-points) on 4 vCPUs (Intel Xeon).", "r²SCAN single point with band energies, 2 runs (5 atoms, 72 k-points): 9 s (bands at 8 k-points) and 11 s (bands at 96 k-points) on 4 vCPUs (Intel Xeon).", "r²SCAN+SOC single point with band energies (5 atoms, 72 k-points, with a search for the band edges over many further k-points): 10 s on 16 vCPUs (Intel Xeon).", "Together these used 5.4 vCPU-minutes."]}}